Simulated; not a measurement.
{"formula": "ScAg8", "space_group": "I4/mmm", "property": "plasma frequency and Fermi velocity", "method": {"name": "r²SCAN", "program": "The DFT code and BoltzTraP2 26.3.1", "known_error": "In our tests on 28 metals, its plasma frequencies missed the measured ones by 13% in the median and were mostly too high, most of all in the magnets Fe and FeSn, at 1.7 and 2.6 times the measured."}, "notes": ["BoltzTraP2 interpolated the bands from 357 irreducible k-points. The sums over the Fermi surface are at 300 K, without spin–orbit coupling. The plasma frequency is Drude's, unscreened. All electrons are taken to have one mean free path λ, which isn't calculated. Correlations that make electrons heavier are left out."], "caution": "The crystal's structure or ground state is in some doubt; see the notes after the results.", "values": {"plasma_frequency_eV": 4.94, "rms_fermi_velocity_1e5_m_per_s": 6.31, "resistivity_times_mean_free_path_1e-16_ohm_m2": 13.8, "lowest_plasma_frequency_eV": 4.74, "highest_plasma_frequency_eV": 5.32, "resistivity_times_mean_free_path_along_best_axis_1e-16_ohm_m2": 12.6, "resistivity_times_mean_free_path_along_worst_axis_1e-16_ohm_m2": 14.5}, "structure": {"cell": {"a": 8.753, "c": 4.161}, "sites": [["Sc", "2a", 0, 0, 0], ["Ag", "8h", 0.3324, 0.3324, 0], ["Ag", "8i", 0.3341, 0, 0]], "relaxed_in": "r²SCAN", "starting_structure": "a calculated one from the Alexandria database"}, "ground_state": {"method": "r²SCAN", "program": "dft", "energy_above_hull_meV_per_atom": 56, "magnetic_order": "none"}, "notes_on_the_results": {"notes": ["The plasma frequency is 4.74 eV in the ab plane and 5.32 along c, with a root mean square of 4.94. On their own k-mesh, these sums have 0.42 states per eV and atom at the Fermi level.", "The resistivity times λ is 14.5 × 10⁻¹⁶ Ω m² in the ab plane and 12.6 along c, with a harmonic mean of 13.8.", "The remaining notes are on the crystal's structure and ground state.", "The crystal's relaxation moved far from the starting structure."]}, "run_times": {"this_property": ["r²SCAN single point with band energies (9 atoms, 320 k-points, bands at 78 k-points): 25 s on 4 vCPUs (Intel Xeon).", "r²SCAN single point with band energies, 4 runs (9 atoms, 320 k-points): from 8 s to 17 s (both of those: bands at 320 k-points) on 16 vCPUs, summing to 54 s.", "BoltzTraP2, band interpolation and Boltzmann transport, 3 runs (9 atoms): from 9 s (6 bands, 78 irreducible k-points) to 12 s (5 bands, 357 irreducible k-points) on 4 vCPUs (AMD EPYC), summing to 33 s.", "Together these used 18 vCPU-minutes."]}}